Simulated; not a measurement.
{"material": "amorphous SiO₂/largely crystalline HfO₂ with an oxide layer of 50% Ca and 50% Nb, at 3.6×10¹⁴ cations/cm²", "family": "thinner and thicker dipole layers between amorphous silica and largely crystalline hafnia", "design": {"dopant": "Ca", "codopant": "Nb", "share": 50, "cations": 4}, "added_cations_1e14_per_cm2": {"Ca": 1.81, "Nb": 1.81}, "method": "Learned potentials made this structure. NEP89 quenched the two films, and PET-MAD relaxed them, and then, with every mass set to 25 u, melted the middle of the stack at 5000 K, held it at 3200 K for 4.5 ps, cooled it to 1400 K in 9 ps and then to 100 K, and relaxed it. r²SCAN at 500 eV (PAW, Γ point, dipole correction) then relaxed it for up to 12 steps, towards 0.12 eV/Å. Atoms tagged 0 stayed where the potentials put them, and those tagged 2 moved as one body. The undoped stacks' and crystalline oxides' values were calculated beforehand in the DFT code, with the same PAW files. A threshold shift is the vacuum step of a blank, which is the same stack with a layer of HfO₂, less this stack's. The blank's layer has as many cations as this one. What HSE06 adds to the blank is taken from a blank with eight. No cell was tested for whether bonds still join the silica to the hafnia.", "check_against_measurements": "At this dose the method failed its check. With La, Al and Y, mean shifts from the blank were 0.165 V off, where predicting no shift gives 0.166, though the three came out in the measured order. From the stack with no layer, which wasn't the check's zero, they were 0.05 V off. The measured values were interpolated or scaled from other doses, and the other elements and quantities are unchecked at this one. No measured shift was compared for Ca. No measured shift was compared for Nb.", "limits": "There is no silicon channel, gate metal or fixed charge, and the layer was put at the interface by hand. The potentials have no explicit long-range electrostatics. PET-MAD's energies favour large dipoles more than r²SCAN's do, so it probably exaggerates differences between layers. The slab's free faces can set its gap. The melt's height is fixed by an assumed volume for each oxide, which the added thickness mostly repeats.", "note": "This is one small glass. Its step scatters from glass to glass by 0.6 to 1.2 V, depending on the layer, so only the mean of many is a prediction. A state's shares are as the DFT code divides it among the atoms, and another division would give other shares.", "zero_of_the_shifts": "The blank only adds HfO₂ to HfO₂, which should shift nothing, yet its vacuum step lies 0.21 ± 0.05 V from that of the stack with no layer, for an unknown cause. So the zero of these shifts is unsure by about that much, and those from the blank were mostly more negative than the measured ones.", "threshold_shift_of_all_cells_V": {"mean": -0.224, "standard_error": 0.067, "cells": 128, "mean_from_the_stack_with_no_layer": -0.011}, "r2SCAN": {"vacuum_step_hafnia_less_silica_eV": -1.663, "slab_gap_eV": 3.569, "highest_filled_state_shares": {"Si": 0.03, "O": 0.95, "Hf": 0.0, "Nb": 0.0, "Ca": 0.02}, "lowest_empty_state_shares": {"Si": 0.02, "O": 0.32, "Hf": 0.02, "Nb": 0.63, "Ca": 0.01}, "threshold_shift_V": -0.744, "largest_force_left_eV_per_angstrom": 0.096, "dopants": {"Ca": {"effective_coordination_number": 4.13, "oxygen_bond_angstrom": 2.286, "share_of_its_oxygens_on_Si": 0.44, "share_of_its_oxygens_on_Hf": 0.56}, "Nb": {"effective_coordination_number": 4.62, "oxygen_bond_angstrom": 1.924, "share_of_its_oxygens_on_Si": 0.36, "share_of_its_oxygens_on_Hf": 0.64}}, "Si_O_Si_bridges": 44, "oxygens_on_one_Si": 8, "O_O_bonds": 0}, "structure_from_the_learned_potentials": {"cell_angstrom": [10.5, 10.5, 28.0], "elements": "Si O O O O O Si O O O O O Si Si O Si O O O Si O O O Si O Si Si Si O O Si Si O Si Si Si O O O Si Si O Si O O Si O O O O O Si O Si O O O O Si O Si O Si O O O O O O O O O O O O O O O Hf Hf O O O O O Hf Hf Hf Hf O O O O O O O Hf O Hf Hf O Hf O Hf Hf O O O O O Hf O O O O O O Hf O O O Hf O O Hf Hf O Hf O O Hf O Hf Hf O Hf O O O O O O Hf Hf Nb Ca O O O O Nb O Ca O O", "tags": "11011111001111111000010010000111011000100000100000101010101000101110011111122212122121211121221121222221222111211212211212111112221221221112221111111111111", "positions_angstrom": [[9.144, 2.483, 11.474], [2.389, 3.775, 12.881], [5.498, 1.942, 7.872], [5.399, 6.29, 13.98], [8.269, 1.288, 12.128], [3.53, 7.654, 10.063], [2.411, 6.641, 9.534], [8.321, 4.529, 14.239], [8.62, 5.064, 6.772], [3.021, 6.167, 8.078], [3.311, 1.305, 12.632], [6.84, 5.668, 11.631], [4.786, 8.485, 10.598], [6.745, 1.261, 12.741], [4.403, 5.103, 11.844], [7.578, 3.175, 14.746], [5.313, 7.715, 11.907], [2.45, 4.68, 5.869], [6.457, 4.384, 8.101], [3.416, 8.642, 6.333], [3.221, 0.674, 7.512], [8.23, 5.822, 9.356], [1.993, 8.897, 7.129], [6.089, 3.212, 7.05], [0.196, 5.541, 14.115], [8.752, 9.887, 7.394], [2.376, 6.126, 6.564], [6.188, 8.374, 7.884], [5.011, 3.895, 6.046], [3.654, 1.684, 9.971], [2.809, 5.176, 12.142], [4.236, 0.996, 11.312], [9.232, 0.253, 6.095], [8.152, 5.189, 10.846], [9.652, 4.777, 13.241], [0.744, 7.982, 7.656], [3.233, 3.182, 7.865], [9.786, 8.64, 7.567], [1.05, 7.476, 9.183], [7.53, 5.58, 7.888], [8.826, 3.444, 6.673], [0.48, 1.343, 7.712], [0.002, 1.269, 6.153], [3.533, 9.895, 5.303], [2.884, 5.391, 15.387], [3.462, 3.5, 6.265], [7.404, 2.807, 6.202], [4.726, 8.61, 7.266], [8.807, 0.345, 8.714], [3.287, 2.171, 5.359], [6.919, 3.463, 16.213], [3.953, 1.818, 8.414], [9.961, 3.282, 12.625], [2.821, 0.724, 5.906], [2.112, 5.51, 10.69], [9.991, 2.781, 5.746], [5.735, 1.526, 11.477], [9.069, 2.975, 8.215], [5.524, 6.168, 12.333], [6.768, 6.92, 7.466], [9.789, 1.638, 8.772], [0.836, 6.633, 6.726], [2.48, 2.327, 13.654], [7.237, 9.408, 7.22], [4.218, 9.905, 11.081], [10.151, 1.893, 10.328], [8.149, 3.568, 10.776], [3.229, 7.18, 5.652], [1.272, 0.677, 5.392], [9.319, 5.651, 11.877], [6.284, 0.013, 13.589], [5.979, 8.571, 9.488], [0.974, 5.361, 18.759], [6.693, 7.23, 16.975], [9.105, 1.759, 19.08], [10.181, 5.406, 22.648], [2.124, 5.412, 22.687], [7.692, 3.663, 20.879], [2.748, 1.983, 17.188], [0.976, 0.156, 22.268], [9.193, 10.316, 16.902], [10.218, 3.655, 20.691], [2.125, 8.905, 22.687], [9.233, 7.199, 16.867], [4.926, 5.418, 22.629], [0.046, 0.23, 18.49], [3.556, 8.91, 21.153], [0.13, 3.415, 18.528], [2.568, 5.351, 17.414], [3.839, 8.849, 18.926], [4.927, 1.917, 22.631], [1.138, 8.998, 18.641], [10.218, 7.157, 20.691], [4.967, 7.162, 20.67], [1.377, 1.751, 18.842], [6.476, 2.022, 18.575], [8.809, 5.413, 21.175], [3.998, 7.118, 16.936], [8.808, 1.913, 21.175], [0.976, 7.158, 22.27], [7.694, 7.165, 20.88], [6.217, 0.166, 22.263], [4.926, 8.915, 22.627], [2.653, 8.899, 17.236], [0.978, 3.657, 22.27], [2.438, 0.158, 20.869], [4.966, 3.661, 20.674], [3.966, 0.14, 17.02], [9.088, 8.872, 19.028], [3.833, 5.485, 19.04], [6.218, 3.664, 22.262], [3.233, 2.098, 15.078], [6.357, 8.906, 18.879], [7.366, 5.415, 22.692], [3.944, 1.862, 18.978], [2.44, 3.661, 20.872], [10.181, 8.914, 22.647], [7.81, 8.88, 17.448], [3.994, 3.673, 17.164], [2.128, 1.907, 22.687], [6.739, 0.107, 17.006], [6.218, 7.165, 22.259], [6.353, 5.293, 18.529], [1.446, 7.161, 16.978], [5.258, 7.153, 18.532], [7.956, 5.534, 17.315], [1.454, 0.114, 16.56], [3.558, 1.91, 21.155], [7.369, 1.917, 22.697], [7.69, 0.167, 20.881], [5.255, 3.601, 18.638], [7.366, 8.916, 22.693], [3.556, 5.412, 21.155], [5.326, 0.203, 18.544], [2.438, 7.16, 20.868], [8.808, 8.916, 21.174], [10.188, 9.642, 14.556], [8.905, 5.818, 19.028], [1.533, 3.638, 17.05], [4.965, 0.163, 20.674], [10.186, 1.907, 22.644], [10.216, 0.154, 20.688], [10.493, 7.184, 18.566], [8.1, 1.84, 17.218], [10.401, 0.756, 15.27], [0.236, 7.459, 15.003], [3.112, 8.612, 15.077], [8.6, 1.883, 15.095], [8.985, 3.82, 17.448], [6.553, 2.648, 13.634], [3.715, 6.827, 14.722], [1.012, 1.666, 14.019], [4.469, 0.106, 14.722], [10.267, 1.844, 16.981], [2.713, 6.53, 13.098]]}, "structure_after_r2SCAN": {"cell_angstrom": [10.5, 10.5, 28.0], "elements": "Si O O O O O Si O O O O O Si Si O Si O O O Si O O O Si O Si Si Si O O Si Si O Si Si Si O O O Si Si O Si O O Si O O O O O Si O Si O O O O Si O Si O Si O O O O O O O O O O O O O O O Hf Hf O O O O O Hf Hf Hf Hf O O O O O O O Hf O Hf Hf O Hf O Hf Hf O O O O O Hf O O O O O O Hf O O O Hf O O Hf Hf O Hf O O Hf O Hf Hf O Hf O O O O O O Hf Hf Nb Ca O O O O Nb O Ca O O", "tags": "11011111001111111000010010000111011000100000100000101010101000101110011111122212122121211121221121222221222111211212211212111112221221221112221111111111111", "positions_angstrom": [[9.386, 2.547, 11.436], [2.679, 3.893, 12.843], [5.498, 1.942, 7.872], [5.747, 6.314, 13.898], [8.524, 1.349, 12.088], [3.578, 7.78, 10.034], [2.474, 6.723, 9.526], [8.71, 4.641, 14.186], [8.62, 5.064, 6.772], [3.021, 6.167, 8.078], [3.624, 1.418, 12.614], [7.102, 5.744, 11.605], [4.876, 8.536, 10.592], [7.001, 1.388, 12.671], [4.63, 5.182, 11.735], [7.959, 3.274, 14.658], [5.464, 7.75, 11.86], [2.45, 4.68, 5.869], [6.457, 4.384, 8.101], [3.416, 8.642, 6.333], [3.221, 0.674, 7.512], [8.324, 5.841, 9.293], [1.993, 8.897, 7.129], [6.089, 3.212, 7.05], [0.591, 5.63, 13.903], [8.752, 9.887, 7.394], [2.376, 6.126, 6.564], [6.188, 8.374, 7.884], [5.011, 3.895, 6.046], [3.765, 1.697, 9.982], [3.049, 5.303, 12.111], [4.488, 1.074, 11.275], [9.232, 0.253, 6.095], [8.373, 5.238, 10.788], [9.984, 4.872, 13.11], [0.744, 7.982, 7.656], [3.233, 3.182, 7.865], [9.786, 8.64, 7.567], [1.083, 7.507, 9.188], [7.53, 5.58, 7.888], [8.826, 3.444, 6.673], [0.48, 1.343, 7.712], [0.002, 1.269, 6.153], [3.533, 9.895, 5.303], [3.31, 5.432, 15.282], [3.462, 3.5, 6.265], [7.404, 2.807, 6.202], [4.726, 8.61, 7.266], [8.807, 0.345, 8.714], [3.287, 2.171, 5.359], [7.327, 3.548, 16.141], [3.953, 1.818, 8.414], [10.258, 3.353, 12.534], [2.821, 0.724, 5.906], [2.263, 5.612, 10.712], [9.991, 2.781, 5.746], [5.983, 1.631, 11.399], [9.069, 2.975, 8.215], [5.763, 6.214, 12.257], [6.768, 6.92, 7.466], [9.789, 1.638, 8.772], [0.836, 6.633, 6.726], [2.81, 2.467, 13.603], [7.237, 9.408, 7.22], [4.433, 9.976, 11.131], [10.316, 1.909, 10.268], [8.366, 3.62, 10.768], [3.229, 7.18, 5.652], [1.272, 0.677, 5.392], [9.59, 5.71, 11.747], [6.535, 0.156, 13.528], [6.048, 8.6, 9.475], [1.483, 5.463, 18.64], [7.185, 7.332, 16.827], [9.62, 1.858, 18.939], [10.73, 5.506, 22.497], [2.673, 5.511, 22.536], [8.241, 3.763, 20.728], [3.228, 2.087, 17.084], [1.525, 0.256, 22.117], [9.67, 10.425, 16.773], [10.767, 3.755, 20.539], [2.674, 9.005, 22.536], [9.738, 7.299, 16.711], [5.474, 5.517, 22.478], [0.547, 0.326, 18.348], [4.105, 9.01, 21.002], [0.609, 3.518, 18.379], [3.061, 5.43, 17.308], [4.365, 8.947, 18.77], [5.476, 2.017, 22.48], [1.647, 9.091, 18.518], [10.767, 7.257, 20.54], [5.516, 7.262, 20.519], [1.869, 1.852, 18.703], [6.985, 2.108, 18.475], [9.358, 5.513, 21.024], [4.487, 7.212, 16.777], [9.357, 2.013, 21.024], [1.525, 7.258, 22.118], [8.243, 7.265, 20.728], [6.766, 0.265, 22.111], [5.475, 9.015, 22.476], [3.124, 9.005, 17.113], [1.526, 3.757, 22.118], [2.987, 0.257, 20.718], [5.515, 3.76, 20.523], [4.438, 0.235, 16.87], [9.606, 8.97, 18.875], [4.368, 5.593, 18.894], [6.767, 3.764, 22.111], [3.598, 2.234, 14.998], [6.874, 8.992, 18.745], [7.915, 5.515, 22.541], [4.463, 1.957, 18.836], [2.989, 3.76, 20.721], [10.73, 9.014, 22.496], [8.306, 8.97, 17.312], [4.469, 3.768, 17.049], [2.676, 2.007, 22.536], [7.235, 0.201, 16.895], [6.767, 7.265, 22.108], [6.873, 5.397, 18.379], [1.938, 7.247, 16.847], [5.771, 7.245, 18.378], [8.463, 5.639, 17.157], [1.906, 0.193, 16.434], [4.106, 2.01, 21.004], [7.917, 2.017, 22.546], [8.239, 0.267, 20.73], [5.787, 3.701, 18.478], [7.914, 9.016, 22.542], [4.105, 5.512, 21.004], [5.819, 0.287, 18.391], [2.986, 7.26, 20.717], [9.357, 9.016, 21.022], [10.634, 9.706, 14.437], [9.424, 5.911, 18.867], [2.008, 3.737, 16.932], [5.514, 0.263, 20.523], [10.734, 2.007, 22.492], [10.765, 0.254, 20.537], [10.998, 7.282, 18.413], [8.571, 1.938, 17.107], [10.806, 0.819, 15.168], [0.752, 7.549, 14.814], [3.454, 8.7, 14.964], [8.989, 1.988, 14.986], [9.462, 3.914, 17.297], [6.903, 2.795, 13.547], [4.112, 6.908, 14.67], [1.364, 1.78, 13.928], [4.664, 0.175, 14.537], [10.751, 1.946, 16.836], [3.045, 6.655, 13.066]]}, "run_times": ["melt and quench of 2 cells with the learned potential PET-MAD, 64 runs (155 atoms): 2,238 to 5,243 s each on 4 vCPUs (AMD EPYC, Intel Xeon).", "r²SCAN relaxation, 128 runs (155 atoms): 98 to 640 s each on 16 vCPUs (AMD EPYC, Intel Xeon).", "HSE06 single point, 4 runs (155 atoms): 400 to 647 s each on 16 vCPUs (AMD EPYC)."]}